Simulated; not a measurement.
{"formula": "Y2PdCuAl4", "space_group": "Amm2", "property": "relaxed structure and formation energy", "method": {"name": "r²SCAN", "program": "dft", "known_error": "On alloys and other crystals with few anions or none in our tests, it missed measured formation enthalpies by 0.05 eV per atom and volumes by 1.5% on average. Its competing phases and elements may have used any of our builds. Put on one zero, their energies agreed within 0.13 meV per atom in nine of ten, but about one magnetic run in fifty ended in another state."}, "notes": ["A learned potential took the relaxation's first steps, and DFT finished it. No distortion of lower symmetry was looked for, except any that an order of spins or orbitals brings, so the crystal may be unstable against one.", "The hull is built from a list of measured and predicted phases of these elements, in the same method. Most of those were relaxed by a learned potential and then loosely by DFT, which in a few left the potential's cell as it was.", "In our tests the cohesive energies of 22 transition metals missed by 0.4 eV per atom on average, and a compound carries its elements' errors in proportion.", "The states at the Fermi level are averaged over about 0.1 eV.", "A label such as Y1 counts that element's sites, in the structure's order.", "The formation energy is relative to hcp Y (ferromagnetic in r²SCAN, unlike the real metal; the moments lower that metal by about 40 meV per Y atom), fcc Pd (ferromagnetic in r²SCAN, unlike the real metal; the moments lower that metal by about 10 meV per Pd atom), fcc Cu and fcc Al.", "Our list of phases has no other structure of this formula, so none was compared."], "values": {"formation_energy_eV_per_atom": -0.675, "energy_above_hull_meV_per_atom": 7, "cohesive_energy_eV_per_atom": 4.5, "band_gap_eV": 0.0, "states_at_fermi_level_per_eV_per_atom": 0.26, "unenhanced_sommerfeld_coefficient_mJ_per_K2_per_mol_of_atoms": 0.6, "density_g_per_cm3": 5.11, "volume_Å3_per_atom": 18.51, "magnetic_order": "none", "dimensions_of_bonding": 3, "is_polar": true, "nearest_neighbours_Å": {"Cu–Al": 2.52, "Pd–Al": 2.56, "Y–Cu": 2.87, "Y–Pd": 2.87}, "neighbours": {"Y1": "3 Pd (1 at 2.87 and 2 at 3.09 Å), 10 Al (4 at 3.07, 2 at 3.21 and 4 at 3.35 Å), 2 Y at 3.70 Å and 2 Cu at 3.70 Å", "Y2": "3 Cu (1 at 2.87 and 2 at 3.09 Å), 10 Al (4 at 3.05, 2 at 3.21 and 4 at 3.32 Å), 2 Y at 3.70 Å and 2 Pd at 3.70 Å", "Pd": "6 Al (2 at 2.56 and 4 at 2.61 Å) and 3 Y (1 at 2.87 and 2 at 3.09 Å)", "Cu": "6 Al (2 at 2.52 and 4 at 2.59 Å) and 3 Y (1 at 2.87 and 2 at 3.09 Å)", "Al1": "1 Cu at 2.52 Å, 2 Pd at 2.61 Å, 4 Al (1 at 2.72, 1 at 3.05 and 2 at 3.11 Å) and 5 Y (2 at 3.05, 1 at 3.21 and 2 at 3.35 Å)", "Al2": "1 Pd at 2.56 Å, 2 Cu at 2.59 Å, 4 Al (1 at 2.64, 1 at 3.05 and 2 at 3.11 Å) and 5 Y (2 at 3.07, 1 at 3.21 and 2 at 3.32 Å)"}, "lowest_mixture_of_other_formulas": [{"formula": "Y2Cu5Al5", "space_group": "Pmmm", "share_of_atoms": 0.3, "formation_energy_eV_per_atom": -0.481, "structure_is_from": "Alexandria"}, {"formula": "Y3PdAl5", "space_group": "P-62m", "share_of_atoms": 0.3, "formation_energy_eV_per_atom": -0.708, "structure_is_from": "Alexandria"}, {"formula": "YPdAl2", "space_group": "Cmcm", "share_of_atoms": 0.3, "formation_energy_eV_per_atom": -0.837, "structure_is_by_analogy": true}, {"formula": "Y3Pd2Al7", "space_group": "R-3m", "share_of_atoms": 0.1, "formation_energy_eV_per_atom": -0.747, "structure_is_from": "Alexandria"}], "energy_above_that_mixture_meV_per_atom": 7}, "structure": {"cell": {"a": 6.823, "b": 4.244, "c": 10.228}, "sites": [["Y", "2a", 0, 0, 0], ["Y", "2b", 0.5, 0, 0.14], ["Pd", "2a", 0, 0, 0.2807], ["Cu", "2b", 0.5, 0, 0.8591], ["Al", "4c", 0.1991, 0, 0.7155], ["Al", "4c", 0.3065, 0, 0.4258]], "relaxed_in": "r²SCAN", "before_relaxation": {"source": "a calculated one from the Open Quantum Materials Database", "space_group": "Amm2", "cell": {"a": 6.809, "b": 4.308, "c": 10.219}, "sites": [["Y", "2a", 0, 0, 0], ["Y", "2b", 0.5, 0, 0.1466], ["Pd", "2a", 0, 0, 0.2821], ["Cu", "2b", 0.5, 0, 0.8643], ["Al", "4c", 0.1996, 0, 0.7137], ["Al", "4c", 0.3054, 0, 0.4339]]}}, "notes_on_the_results": {"notes": ["No lower state came from starting with parallel spins."]}, "run_times": {"relaxation_and_ground_state": ["The learned potential PET-MAD, first guess at the structure, which DFT may not use (8 atoms): 13 s on 4 vCPUs (AMD EPYC).", "r²SCAN single point, 5 runs (8 atoms): from 11 s (240 k-points, light settings) to 23 s (240 k-points, spin-polarised, light settings) on 4 vCPUs (AMD EPYC), summing to 90 s.", "r²SCAN relaxation, 2 runs (8 atoms, 6 steps): 9 s (300 k-points) and 17 s (576 k-points) on 16 vCPUs (AMD EPYC).", "r²SCAN single point with band energies (8 atoms, 288 k-points, bands at 261 k-points): 10 s on 16 vCPUs (AMD EPYC).", "Together these used 16 vCPU-minutes."]}}